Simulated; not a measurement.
{"formula": "Ti3AlC2", "space_group": "P6_3/mmc", "property": "a calculation that gave no result", "of": "the optical frequencies, with the atoms that move in each", "method": {"name": "lattice dynamics at Γ, starting from the crystal as relaxed in r²SCAN-L", "program": "VASP 6.6.1", "in_general": "The harmonic frequencies at the zone centre of the primitive cell are calculated in the ground state's own method and magnetic order, for a metal or an insulator. They leave out the longitudinal shift, anharmonicity and the rest of the zone, so they can't show that a crystal is stable. Against 15 or more crystals' measurements, r²SCAN's and HSE06's highest frequency was typically 2 or 3% off, more if soft. Our DFT code gives the force constants, or VASP the forces on displaced atoms, from which our own scripts take them. The scripts impose the crystal's symmetry and the acoustic sum rule, and find the modes."}, "notes": ["Its times may leave out other runs that it had begun."], "structure": {"cell": {"a": 3.069, "c": 18.578}, "sites": [["Ti", "2a", 0, 0, 0], ["Ti", "4f", "1/3", "2/3", 0.1276], ["Al", "2b", 0, 0, 0.25], ["C", "4f", "1/3", "2/3", 0.5695]], "relaxed_in": "r²SCAN-L", "starting_structure": "a calculated one from the Materials Project"}, "notes_on_the_results": {"notes": ["The electrons did not reach self-consistency in VASP."]}, "run_times": {"this_calculation": ["VASP, r²SCAN-L forces in one displaced cell for Γ phonons, 4 runs (12 atoms, 768 k-points): 9.6 to 25 min each on 16 vCPUs (AMD EPYC), summing to 76 min.", "VASP, r²SCAN-L forces in one displaced cell for Γ phonons, with its SCF unconverged (12 atoms, 768 k-points): 79 min on 16 vCPUs (AMD EPYC).", "Together these used 41 vCPU-hours."]}}